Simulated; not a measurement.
{"formula": "Mg6Pb2Ge", "space_group": "Immm", "property": "refractive index and optical absorption", "method": {"name": "r²SCAN by independent particles, moved to HSE06's gap, without excitons, local fields, phonons or spin–orbit coupling", "program": "dft", "known_error": "In our test on PbTe, whose gap spin–orbit coupling nearly closes, this method falsely made it a solar cell of 28% efficiency."}, "notes": ["If p, d or f levels of Pb form a band edge, spin–orbit coupling mixes them, which can brighten a weak or forbidden transition, though not one that parity forbids, and can shrink the spread between polarisations.", "Coordinates of k are in the reciprocal axes of the conventional cell.", "The remaining notes are on the crystal's structure and ground state.", "Without spin–orbit coupling, the gap in r²SCAN of a compound of Pb, Bi or Po can be far wider than the real one, as it is in PbTe and Bi₂Te₃.", "With spin–orbit coupling a gap in r²SCAN is usually too narrow, so it needn't be nearer the real one than the gap without."], "caution": "Some of these results are doubtful; see the notes after them.", "structure": {"cell": {"a": 4.722, "b": 6.686, "c": 14.139}, "sites": [["Mg", "4g", 0, 0.2634, 0], ["Mg", "8l", 0, 0.2426, 0.3404], ["Pb", "4i", 0, 0, 0.1662], ["Ge", "2c", 0.5, 0.5, 0]], "relaxed_in": "r²SCAN", "starting_structure": "a calculated one, made by putting other elements into a structure from the Materials Project or the Crystallography Open Database and relaxing it with the learned potential PET-OMat"}, "values": {"refractive_index_at_long_wavelengths": 4.08, "electronic_permittivity": 16.7, "refractive_index_at_589_nm": 5.16, "refractive_index_at_589_nm_by_polarisation": {"along a": 5.23, "along b": 5.17, "along c": 5.09}, "birefringence_at_long_wavelengths": 0.021, "birefringence_at_589_nm": 0.147, "abbe_number": null, "onset_of_direct_absorption_at_1_per_μm_eV": 1.17, "onset_above_band_gap_eV": 0.91, "onset_of_direct_absorption_at_10_per_μm_eV": 1.75, "direct_absorption_at_589_nm_per_μm": 33, "efficiency_of_an_ideal_solar_cell_0.5_μm_thick_by_direct_absorption_percent": 1.9}, "ground_state": {"method": "r²SCAN", "program": "dft", "energy_above_hull_meV_per_atom": 12, "magnetic_order": "none"}, "notes_on_the_results": {"notes": ["Spin–orbit coupling takes much of HSE06's gap, so this spectrum, which lacks it, may be far from the real one.", "Every transition is moved up by 0.05 eV, which makes the least direct gap 0.39 eV, as in HSE06. The band gap in HSE06 is 0.26 eV, and without phonons nothing is absorbed between the two.", "The transition across r²SCAN's least direct gap, at the zone-boundary point k = (0, 0, 1), is forbidden or nearly so: its Kane energy 2|p|²/m is under 0.01 eV. The first transition at that point whose mean Kane energy is 1 eV or more lies 2.10 eV higher.", "Direct absorption that is under 1 per μm, but can still matter in a thick piece, begins at the least direct gap of 0.39 eV.", "Some polarisation reaches 1 per μm at 0.81 eV, but from 0.85 to 1.12 eV none does, and only at 1.20 eV do they all. By axis, it is first reached at 1.12 eV along a, 0.81 eV along b and 1.20 eV along c. In between, the strongest absorption falls back to 0.80 per μm, at 1.08 eV.", "Up to 7 eV, the mean ε₂, smoothed by 0.1 eV, has a peak of 59 at 2.8 eV.", "Light of 589 nm lies above the direct gap, so the index there is the real part of a complex one, which we haven't tested and which can change fast with the wavelength. The mean index rises by 0.7533 from 656 to 486 nm, for an Abbe number of 5.5, which doesn't count, since the crystal absorbs at or near those wavelengths.", "Sunlight (AM1.5G) offers 69.0 mA/cm² above the band gap of 0.26 eV, of which a film 500 nm thick on a mirror, with no reflection at its front, absorbs 47.4 by direct transitions. With only the radiative loss of a perfect absorber with that gap, a film's efficiency would be 1.9%.", "Spin–orbit coupling, which is left out, leaves little or no band gap, and may move the onsets too. A solar cell's efficiency could be far from this one.", "A weaker band lies below the main absorption, and the onset at 1 per μm may be either's.", "The onsets share the error of HSE06's gap. In our tests on 27 semiconductors to which it gave under 1 eV, HSE06 missed the measured gap by 0.2 eV on average."]}, "run_times": {"this_property": ["HSE06 single point with band energies, 3 runs (9 atoms, 72 k-points): from 10 s (bands at 3 k-points) to 23 s (bands at 4 k-points) on 16 vCPUs, summing to 46 s.", "r²SCAN single point with independent-particle optics (9 atoms, 144 k-points, 93 bands, k·p interpolation between the k-points): 74 s on 4 vCPUs (Intel Xeon).", "r²SCAN single point with independent-particle optics (9 atoms, 144 k-points, 1 k-point for the optics, 12 empty bands): 20 s on 4 vCPUs (Intel Xeon).", "Together these used 19 vCPU-minutes."]}}